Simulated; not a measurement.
{"material": "NiAl(110) on Al-ended Ti₃AlC₂(0001) (312 MAX structure)", "family": "metal films on conducting carbides and nitrides", "design": {"metal": "NiAl(110)", "substrate": "Ti3AlC2(0001):Al"}, "interface": "NiAl(110) on Al-ended Ti₃AlC₂(0001) (312 MAX structure)", "metal_structure": "caesium chloride", "model": "A clean film on a clean face, at 0 K. It is strained to a common cell with at least six of its atoms to a layer, and never to a smaller one or a multiple of that, even where the two lattices match, so it usually meets the face at many different sites. The work of adhesion is the work to part them, or twice the metal's surface energy if that is less. The contact angle follows from it by the Young–Dupré equation.", "method": "r²SCAN+rVV10 with PAW at 450 eV, in the DFT code. The learned potential PET-MAD searched for the face's reconstruction and the film's placing, and DFT relaxed the lowest that it found, with the ceramic's lower half held and the film's outer layers rigid. There is no dipole correction. Each material's crystal and surface energy, and an insulator's band edges, were calculated once beforehand, and aren't among this design's timed runs.", "check_against_measurements": {"summary": "The work of adhesion was compared with published wetting, mostly read at second hand (Samsonov 1980, Xiao 1996, Nicholas 1998, Frage 2002, and others). Nearly all is of liquid drops, whose works were divided by 0.78, the median ratio of the liquids' measured tensions to the calculated surface energies. Only six pairs on these crystals were scored, too few for a verdict. Changes between Ag, Cu, Co and Ni on TiN were 0.89 J/m² off, against 1.68 for predicting none. The one change of substrate was 2.7 J/m² off, against a single doubtful angle for Co on ZrN, so the least change is supported only for a change of metal. On TiN and TiC, Ag, Cu, Co and Sn came out 0.5 to 1.2 J/m² too high. Pairs that reacted in the laboratory or were disputed were left out, though some are allowed here, such as Co on TiC. The angle was not scored, and the height is unchecked. Those six are all on the rock salt structure. Two that were found later, Cu on Mo₂C and Ag on Ti₂SnC, were missed by 0.1 and 0.2 J/m². The second was calculated to wet fully, so its value is just twice silver's surface energy. The other structures are unchecked, as are films of Sb, Bi and compounds.", "properties": {"work of adhesion": {"bar": "missed, with an error in a change of 1.30 J/m² where at most 0.45 was allowed, on 4 independent changes where 8 were needed", "least_change_taken_as_resolved": "1.5 J/m²"}}}, "warnings": ["This face's ending names its highest atoms, or an ionic crystal's highest cation, which needn't make up its whole outer plane.", "The film is perfectly ordered, and none of its elements is let gather at a face. Its contact angle is only formal."], "work_of_adhesion_J_per_m2": 2.93, "work_to_part_J_per_m2": 2.93, "work_to_part_before_sides_relax_J_per_m2": 3.5, "work_to_part_by_PET_MAD_J_per_m2": 2.52, "given_back_as_sides_relax_J_per_m2": {"film": 0.37, "ceramic": 0.2}, "contact_angle_degrees": 62, "metal_surface_energy_J_per_m2": 2.0, "ceramic_surface_energy_mean_of_both_faces_J_per_m2": 2.29, "first_layer_above_highest_ceramic_atom_angstrom": 2.08, "first_layer_to_nearest_ceramic_atom": {"Al–Ti": {"least_angstrom": 4.49, "mean_angstrom": 4.69, "film_atoms": 8, "film_atoms_near_the_least": 7, "near_means_within_angstrom": 0.35}, "Al–C": {"least_angstrom": 5.63, "mean_angstrom": 5.74, "film_atoms": 8, "film_atoms_near_the_least": 8, "near_means_within_angstrom": 0.35}, "Al–Al": {"least_angstrom": 2.55, "mean_angstrom": 2.68, "film_atoms": 8, "film_atoms_near_the_least": 8, "near_means_within_angstrom": 0.35}, "Ni–Ti": {"least_angstrom": 4.19, "mean_angstrom": 4.52, "film_atoms": 8, "film_atoms_near_the_least": 3, "near_means_within_angstrom": 0.35}, "Ni–C": {"least_angstrom": 5.31, "mean_angstrom": 5.57, "film_atoms": 8, "film_atoms_near_the_least": 4, "near_means_within_angstrom": 0.35}, "Ni–Al": {"least_angstrom": 2.39, "mean_angstrom": 2.45, "film_atoms": 8, "film_atoms_near_the_least": 8, "near_means_within_angstrom": 0.35}}, "in_the_top_angstrom_of_a_cell_of_the_bare_face": "1 Al", "area_angstrom2": 89.4, "film_principal_strains": [0.0161, -0.0471], "angle_as_laid_between_film_shortest_in_plane_bond_and_face_shortest_repeat_degrees": 7.6, "k_mesh": [3, 3, 1], "crystals": ["Ti₃AlC₂ is indexed in P63/mmc, with a = 3.064 Å, c = 18.600 Å, as DFT relaxed it. It started from the Materials Project's entry mp-3747, which PET-MAD relaxed first.", "NiAl is indexed in Pm-3m, with a = 2.857 Å, as DFT relaxed it. It started from the Crystallography Open Database's entry 9008802, which PET-MAD relaxed first."], "structure_relaxed_by_PET_MAD": {"cell_angstrom": [[-7.66, 2.653, 0.0], [-3.064, -10.614, 0.0], [0.0, 0.0, 35.672]], "elements": ["Ti", "Ti", "Ti", "Ti", "Ti", "Ti", "Ti", "Ti", "Ti", "Ti", "Ti", "C", "C", "C", "C", "C", "C", "C", "C", "C", "C", "C", "Ti", "Ti", "Ti", "Ti", "Ti", "Ti", "Ti", "Ti", "Ti", "Ti", "Ti", "C", "C", "C", "C", "C", "C", "C", "C", "C", "C", "C", "Ti", "Ti", "Ti", "Ti", "Ti", "Ti", "Ti", "Ti", "Ti", "Ti", "Ti", "Al", "Al", "Al", "Al", "Al", "Al", "Al", "Al", "Al", "Al", "Al", "Ti", "Ti", "Ti", "Ti", "Ti", "Ti", "Ti", "Ti", "Ti", "Ti", "Ti", "C", "C", "C", "C", "C", "C", "C", "C", "C", "C", "C", "Ti", "Ti", "Ti", "Ti", "Ti", "Ti", "Ti", "Ti", "Ti", "Ti", "Ti", "C", "C", "C", "C", "C", "C", "C", "C", "C", "C", "C", "Ti", "Ti", "Ti", "Ti", "Ti", "Ti", "Ti", "Ti", "Ti", "Ti", "Ti", "Al", "Al", "Al", "Al", "Al", "Al", "Al", "Al", "Al", "Al", "Al", "Al", "Al", "Al", "Al", "Al", "Al", "Al", "Al", "Ni", "Ni", "Ni", "Ni", "Ni", "Ni", "Ni", "Ni", "Al", "Al", "Al", "Al", "Al", "Al", "Al", "Al", "Ni", "Ni", "Ni", "Ni", "Ni", "Ni", "Ni", "Ni", "Al", "Al", "Al", "Al", "Al", "Al", "Al", "Al", "Ni", "Ni", "Ni", "Ni", "Ni", "Ni", "Ni", "Ni", "Al", "Al", "Al", "Al", "Al", "Al", "Al", "Al", "Ni", "Ni", "Ni", "Ni", "Ni", "Ni", "Ni", "Ni"], "positions_angstrom": [[-7.66, -6.191, 5.5], [-3.064, -8.845, 5.5], [-6.128, -3.538, 5.5], [-9.192, -3.538, 5.5], [-4.596, -6.191, 5.5], [-4.596, -0.884, 5.5], [-7.66, -0.884, 5.5], [-3.064, -3.538, 5.5], [-6.128, -8.845, 5.5], [-6.128, 1.769, 5.5], [-1.532, -0.884, 5.5], [-6.128, -7.076, 6.523], [-9.192, -7.076, 6.523], [-4.596, -4.422, 6.523], [-7.66, -4.422, 6.523], [-3.064, -7.076, 6.523], [-3.064, -1.769, 6.523], [-6.128, -1.769, 6.523], [-1.532, -4.422, 6.523], [-4.596, -9.729, 6.523], [-4.596, 0.884, 6.523], [-7.66, 0.884, 6.523], [-4.596, -7.961, 7.852], [-7.66, -7.961, 7.852], [-3.064, -5.307, 7.852], [-6.128, -5.307, 7.852], [-9.192, -5.307, 7.852], [-1.532, -2.654, 7.852], [-4.596, -2.654, 7.852], [-7.66, -2.654, 7.852], [-7.66, 2.653, 7.852], [-3.064, -0.0, 7.852], [-6.128, -0.0, 7.852], [-7.66, -6.192, 9.13], [-3.064, -8.845, 9.13], [-6.128, -3.538, 9.13], [-9.192, -3.538, 9.13], [-4.596, -6.192, 9.13], [-4.596, -0.885, 9.13], [-7.66, -0.885, 9.13], [-3.064, -3.538, 9.13], [-6.128, -8.845, 9.13], [-6.128, 1.769, 9.13], [-1.532, -0.885, 9.13], [-6.128, -7.076, 10.205], [-9.192, -7.076, 10.205], [-4.596, -4.423, 10.205], [-7.66, -4.423, 10.205], [-3.064, -7.076, 10.205], [-3.064, -1.769, 10.205], [-6.128, -1.769, 10.205], [-1.532, -4.423, 10.205], [-4.596, -9.73, 10.205], [-4.596, 0.884, 10.205], [-7.66, 0.884, 10.205], [-4.596, -7.96, 12.492], [-7.66, -7.96, 12.492], [-3.064, -5.307, 12.492], [-6.128, -5.307, 12.492], [-9.192, -5.307, 12.492], [-1.532, -2.653, 12.492], [-4.596, -2.653, 12.492], [-7.66, -2.653, 12.492], [0.0, 0.0, 12.492], [-3.064, 0.0, 12.492], [-6.128, 0.0, 12.492], [-6.124, -7.08, 14.784], [-9.187, -7.079, 14.785], [-4.593, -4.425, 14.78], [-7.655, -4.426, 14.779], [-3.061, -7.08, 14.781], [-3.062, -1.768, 14.785], [-6.125, -1.767, 14.781], [-1.533, -4.422, 14.781], [-4.59, -9.732, 14.787], [-4.591, 0.884, 14.784], [-7.659, 0.886, 14.784], [-7.653, -6.195, 15.858], [-3.059, -8.852, 15.863], [-6.124, -3.54, 15.853], [-9.192, -3.543, 15.854], [-4.592, -6.198, 15.858], [-4.594, -0.884, 15.86], [-7.661, -0.881, 15.855], [-3.064, -3.54, 15.86], [-6.122, -8.849, 15.862], [-6.123, 1.769, 15.861], [-1.529, -0.886, 15.865], [-4.589, -7.962, 17.166], [-7.652, -7.961, 17.176], [-3.072, -5.314, 17.161], [-6.11, -5.311, 17.159], [-9.185, -5.314, 17.147], [-1.538, -2.647, 17.162], [-4.59, -2.656, 17.151], [-7.664, -2.649, 17.134], [0.01, -0.011, 17.17], [-3.062, 0.003, 17.166], [-6.134, 0.018, 17.154], [-6.108, -7.07, 18.464], [-9.158, -7.099, 18.48], [-4.594, -4.44, 18.474], [-7.643, -4.42, 18.422], [-3.065, -7.087, 18.459], [-3.072, -1.774, 18.47], [-6.139, -1.757, 18.412], [-1.553, -4.423, 18.436], [-4.588, -9.747, 18.47], [-4.591, 0.907, 18.45], [-7.662, 0.896, 18.487], [-7.628, -6.156, 19.524], [-3.023, -8.875, 19.5], [-6.131, -3.502, 19.496], [-9.171, -3.544, 19.492], [-4.593, -6.211, 19.593], [-4.632, -0.854, 19.497], [-7.687, -0.905, 19.501], [-3.09, -3.546, 19.556], [-6.097, -8.82, 19.546], [-6.102, 1.746, 19.6], [-1.564, -0.895, 19.553], [-4.205, -8.394, 21.835], [-7.016, -7.433, 21.943], [-2.886, -5.497, 21.809], [-5.966, -4.935, 21.886], [-9.102, -5.265, 21.713], [-1.604, -2.916, 21.904], [-4.702, -2.408, 21.765], [-7.676, -2.638, 21.744], [-0.23, -0.388, 21.941], [-3.796, 0.473, 21.809], [-6.384, -0.121, 21.732], [-8.815, -6.653, 24.055], [-12.684, -5.239, 24.202], [-9.526, -9.263, 24.053], [-13.352, -7.975, 24.124], [-10.333, -11.882, 24.082], [-14.135, -10.625, 24.088], [-11.15, -14.616, 24.077], [-14.969, -13.228, 24.096], [-10.399, -4.647, 23.736], [-6.542, -5.961, 24.047], [-11.119, -7.21, 24.047], [-7.241, -8.661, 24.038], [-11.835, -9.878, 24.051], [-7.991, -11.295, 23.716], [-12.618, -12.601, 23.894], [-8.872, -13.898, 23.797], [-10.712, -5.922, 26.086], [-6.897, -7.285, 26.117], [-11.478, -8.593, 26.114], [-7.657, -9.967, 26.075], [-12.248, -11.274, 26.079], [-8.422, -12.584, 26.022], [-13.018, -13.921, 26.041], [-9.191, -15.208, 26.071], [-8.4, -5.302, 26.117], [-12.26, -3.912, 26.145], [-9.183, -7.948, 26.102], [-13.021, -6.624, 26.129], [-9.97, -10.584, 26.116], [-13.776, -9.307, 26.126], [-10.725, -13.244, 26.086], [-14.541, -11.922, 26.132], [-8.802, -6.616, 28.151], [-12.632, -5.289, 28.151], [-9.568, -9.269, 28.151], [-13.398, -7.942, 28.151], [-10.334, -11.922, 28.151], [-14.164, -10.596, 28.151], [-11.1, -14.576, 28.151], [-14.93, -13.249, 28.151], [-10.334, -4.625, 28.151], [-6.504, -5.952, 28.151], [-11.1, -7.279, 28.151], [-7.27, -8.606, 28.151], [-11.866, -9.932, 28.151], [-8.036, -11.259, 28.151], [-12.632, -12.586, 28.151], [-8.802, -13.912, 28.151], [-10.717, -5.952, 30.172], [-6.887, -7.279, 30.172], [-11.483, -8.606, 30.172], [-7.653, -9.932, 30.172], [-12.249, -11.259, 30.172], [-8.419, -12.586, 30.172], [-13.015, -13.912, 30.172], [-9.185, -15.239, 30.172], [-8.419, -5.289, 30.172], [-12.249, -3.962, 30.172], [-9.185, -7.942, 30.172], [-13.015, -6.616, 30.172], [-9.951, -10.596, 30.172], [-13.781, -9.269, 30.172], [-10.717, -13.249, 30.172], [-14.547, -11.922, 30.172]]}, "structure_relaxed_by_DFT": {"cell_angstrom": [[-7.66, 2.653, 0.0], [-3.064, -10.614, 0.0], [0.0, 0.0, 35.672]], "elements": ["Ti", "Ti", "Ti", "Ti", "Ti", "Ti", "Ti", "Ti", "Ti", "Ti", "Ti", "C", "C", "C", "C", "C", "C", "C", "C", "C", "C", "C", "Ti", "Ti", "Ti", "Ti", "Ti", "Ti", "Ti", "Ti", "Ti", "Ti", "Ti", "C", "C", "C", "C", "C", "C", "C", "C", "C", "C", "C", "Ti", "Ti", "Ti", "Ti", "Ti", "Ti", "Ti", "Ti", "Ti", "Ti", "Ti", "Al", "Al", "Al", "Al", "Al", "Al", "Al", "Al", "Al", "Al", "Al", "Ti", "Ti", "Ti", "Ti", "Ti", "Ti", "Ti", "Ti", "Ti", "Ti", "Ti", "C", "C", "C", "C", "C", "C", "C", "C", "C", "C", "C", "Ti", "Ti", "Ti", "Ti", "Ti", "Ti", "Ti", "Ti", "Ti", "Ti", "Ti", "C", "C", "C", "C", "C", "C", "C", "C", "C", "C", "C", "Ti", "Ti", "Ti", "Ti", "Ti", "Ti", "Ti", "Ti", "Ti", "Ti", "Ti", "Al", "Al", "Al", "Al", "Al", "Al", "Al", "Al", "Al", "Al", "Al", "Al", "Al", "Al", "Al", "Al", "Al", "Al", "Al", "Ni", "Ni", "Ni", "Ni", "Ni", "Ni", "Ni", "Ni", "Al", "Al", "Al", "Al", "Al", "Al", "Al", "Al", "Ni", "Ni", "Ni", "Ni", "Ni", "Ni", "Ni", "Ni", "Al", "Al", "Al", "Al", "Al", "Al", "Al", "Al", "Ni", "Ni", "Ni", "Ni", "Ni", "Ni", "Ni", "Ni", "Al", "Al", "Al", "Al", "Al", "Al", "Al", "Al", "Ni", "Ni", "Ni", "Ni", "Ni", "Ni", "Ni", "Ni"], "positions_angstrom": [[-7.66, -6.191, 5.5], [-3.064, -8.845, 5.5], [-6.128, -3.538, 5.5], [-9.192, -3.538, 5.5], [-4.596, -6.191, 5.5], [-4.596, -0.884, 5.5], [-7.66, -0.884, 5.5], [-3.064, -3.538, 5.5], [-6.128, -8.845, 5.5], [-6.128, 1.769, 5.5], [-1.532, -0.884, 5.5], [-6.128, -7.076, 6.523], [-9.192, -7.076, 6.523], [-4.596, -4.422, 6.523], [-7.66, -4.422, 6.523], [-3.064, -7.076, 6.523], [-3.064, -1.769, 6.523], [-6.128, -1.769, 6.523], [-1.532, -4.422, 6.523], [-4.596, -9.729, 6.523], [-4.596, 0.884, 6.523], [-7.66, 0.884, 6.523], [-4.596, -7.961, 7.852], [-7.66, -7.961, 7.852], [-3.064, -5.307, 7.852], [-6.128, -5.307, 7.852], [-9.192, -5.307, 7.852], [-1.532, -2.654, 7.852], [-4.596, -2.654, 7.852], [-7.66, -2.654, 7.852], [-7.66, 2.653, 7.852], [-3.064, -0.0, 7.852], [-6.128, -0.0, 7.852], [-7.66, -6.192, 9.13], [-3.064, -8.845, 9.13], [-6.128, -3.538, 9.13], [-9.192, -3.538, 9.13], [-4.596, -6.192, 9.13], [-4.596, -0.885, 9.13], [-7.66, -0.885, 9.13], [-3.064, -3.538, 9.13], [-6.128, -8.845, 9.13], [-6.128, 1.769, 9.13], [-1.532, -0.885, 9.13], [-6.128, -7.076, 10.205], [-9.192, -7.076, 10.205], [-4.596, -4.423, 10.205], [-7.66, -4.423, 10.205], [-3.064, -7.076, 10.205], [-3.064, -1.769, 10.205], [-6.128, -1.769, 10.205], [-1.532, -4.423, 10.205], [-4.596, -9.73, 10.205], [-4.596, 0.884, 10.205], [-7.66, 0.884, 10.205], [-4.596, -7.96, 12.492], [-7.66, -7.96, 12.492], [-3.064, -5.307, 12.492], [-6.128, -5.307, 12.492], [-9.192, -5.307, 12.492], [-1.532, -2.653, 12.492], [-4.596, -2.653, 12.492], [-7.66, -2.653, 12.492], [0.0, 0.0, 12.492], [-3.064, 0.0, 12.492], [-6.128, 0.0, 12.492], [-6.122, -7.084, 14.781], [-9.186, -7.084, 14.782], [-4.59, -4.429, 14.778], [-7.654, -4.43, 14.773], [-3.059, -7.084, 14.779], [-3.059, -1.771, 14.782], [-6.124, -1.77, 14.774], [-1.53, -4.427, 14.776], [-4.589, -9.736, 14.787], [-4.591, 0.882, 14.782], [-7.656, 0.883, 14.781], [-7.651, -6.198, 15.852], [-3.056, -8.856, 15.859], [-6.122, -3.543, 15.846], [-9.188, -3.545, 15.849], [-4.587, -6.201, 15.855], [-4.592, -0.886, 15.854], [-7.658, -0.885, 15.851], [-3.06, -3.544, 15.854], [-6.117, -8.851, 15.86], [-6.122, 1.766, 15.861], [-1.528, -0.891, 15.864], [-4.582, -7.97, 17.152], [-7.645, -7.964, 17.15], [-3.062, -5.32, 17.148], [-6.112, -5.312, 17.14], [-9.179, -5.319, 17.137], [-1.536, -2.661, 17.148], [-4.592, -2.658, 17.138], [-7.657, -2.659, 17.123], [0.008, -0.017, 17.159], [-3.06, -0.004, 17.151], [-6.127, 0.002, 17.141], [-6.104, -7.076, 18.436], [-9.157, -7.093, 18.451], [-4.59, -4.441, 18.439], [-7.641, -4.424, 18.406], [-3.056, -7.095, 18.439], [-3.073, -1.787, 18.445], [-6.132, -1.764, 18.401], [-1.542, -4.432, 18.421], [-4.59, -9.751, 18.455], [-4.589, 0.898, 18.432], [-7.659, 0.887, 18.461], [-7.619, -6.168, 19.501], [-3.025, -8.882, 19.489], [-6.124, -3.518, 19.476], [-9.165, -3.551, 19.478], [-4.585, -6.211, 19.549], [-4.615, -0.874, 19.479], [-7.673, -0.911, 19.483], [-3.077, -3.565, 19.526], [-6.106, -8.832, 19.518], [-6.098, 1.761, 19.552], [-1.557, -0.913, 19.532], [-4.196, -8.286, 21.806], [-7.084, -7.463, 21.902], [-2.864, -5.53, 21.798], [-5.941, -4.972, 21.834], [-9.101, -5.305, 21.689], [-1.6, -2.928, 21.868], [-4.683, -2.431, 21.728], [-7.647, -2.651, 21.709], [-0.244, -0.341, 21.892], [-3.736, 0.424, 21.784], [-6.366, -0.104, 21.704], [-8.824, -6.647, 24.054], [-12.687, -5.228, 24.187], [-9.527, -9.255, 24.012], [-13.361, -7.971, 24.12], [-10.332, -11.866, 24.045], [-14.149, -10.618, 24.063], [-11.166, -14.606, 24.054], [-14.974, -13.223, 24.067], [-10.402, -4.652, 23.731], [-6.558, -5.955, 24.013], [-11.13, -7.194, 24.001], [-7.239, -8.651, 24.017], [-11.844, -9.859, 24.025], [-7.984, -11.292, 23.656], [-12.623, -12.58, 23.888], [-8.9, -13.898, 23.719], [-10.715, -5.916, 26.048], [-6.901, -7.279, 26.079], [-11.478, -8.578, 26.07], [-7.664, -9.97, 26.029], [-12.246, -11.264, 26.035], [-8.425, -12.577, 25.968], [-13.02, -13.921, 26.0], [-9.192, -15.193, 26.021], [-8.39, -5.303, 26.087], [-12.268, -3.898, 26.129], [-9.185, -7.949, 26.081], [-13.035, -6.613, 26.105], [-9.978, -10.565, 26.094], [-13.767, -9.31, 26.102], [-10.729, -13.229, 26.053], [-14.533, -11.922, 26.116], [-8.806, -6.609, 28.117], [-12.636, -5.282, 28.117], [-9.572, -9.262, 28.117], [-13.402, -7.936, 28.117], [-10.338, -11.916, 28.117], [-14.168, -10.589, 28.117], [-11.104, -14.569, 28.117], [-14.934, -13.242, 28.117], [-10.338, -4.619, 28.117], [-6.508, -5.946, 28.117], [-11.104, -7.272, 28.117], [-7.274, -8.599, 28.117], [-11.87, -9.926, 28.117], [-8.04, -11.252, 28.117], [-12.636, -12.579, 28.117], [-8.806, -13.906, 28.117], [-10.721, -5.946, 30.138], [-6.891, -7.272, 30.138], [-11.487, -8.599, 30.138], [-7.657, -9.926, 30.138], [-12.253, -11.252, 30.138], [-8.423, -12.579, 30.138], [-13.019, -13.906, 30.138], [-9.189, -15.232, 30.138], [-8.423, -5.282, 30.138], [-12.253, -3.956, 30.138], [-9.189, -7.936, 30.138], [-13.019, -6.609, 30.138], [-9.955, -10.589, 30.138], [-13.785, -9.262, 30.138], [-10.721, -13.242, 30.138], [-14.551, -11.916, 30.138]]}, "run_times": ["search of a film's placings with PET-MAD (196 atoms): 129 s on 16 vCPUs (AMD EPYC).", "r²SCAN+rVV10 relaxation of a slab, 5 runs (64 to 196 atoms): 51 to 1,615 s each on 16 vCPUs (AMD EPYC)."]}